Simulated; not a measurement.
{"formula": "Au2Se", "space_group": "Pn-3m", "property": "Bader charges", "method": {"name": "r²SCAN+rVV10, with Bader's analysis of the density", "program": "our DFT code", "known_error": "In our tests on over 100 crystals, our DFT code's and VASP's mean charges of an element differed by 0.01 e in the median, and by about 0.3 e at most, in perchlorates, where our DFT code's match a calculation with all the electrons."}, "notes": ["A Bader charge is not an oxidation state: in a salt it's usually smaller, and in an alloy it also counts how the atoms share the space.", "Our own script averages the atoms' charges, and gives any maximum of the density on a bond between two like atoms of a non-metal or metalloid to those atoms.", "The values leave out spin–orbit coupling.", "The remaining notes are on the crystal's structure and ground state.", "The gap in r²SCAN+rVV10 is typically 20 to 30% too narrow, by our tests.", "With spin–orbit coupling a gap in r²SCAN+rVV10 is usually too narrow, so it needn't be nearer the real one than the gap without."], "caution": "The crystal's structure or ground state is in some doubt; see the notes after the results.", "values": {"mean_charges_e": {"Au": 0.04, "Se": -0.08}, "mean_basin_volumes_Å3": {"Au": 30.6, "Se": 22.1}}, "structure": {"origin_choice": 2, "cell": {"a": 5.503}, "sites": [["Au", "4b", 0, 0, 0], ["Se", "2a", 0.25, 0.25, 0.25]], "relaxed_in": "r²SCAN+rVV10", "starting_structure": "a calculated one from the Alexandria database"}, "ground_state": {"method": "r²SCAN+rVV10", "program": "our DFT code", "energy_above_hull_meV_per_atom": 166, "magnetic_order": "none"}, "notes_on_the_results": {"notes": ["The remaining notes are on the crystal's structure and ground state.", "Another structure of this formula, one built by analogy with a form of Ag₂Se, in space group Pnma, lies 38 meV per atom below the crystal."]}, "run_times": {"this_property": ["Our DFT code, r²SCAN+rVV10 single point with Bader charges (6 atoms, 256 k-points): 12 s on 4 vCPUs (AMD EPYC)."]}}